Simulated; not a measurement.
{"series": "decomposition of an adsorbed fragment, as the face changes (reaction: OH* → O* + H*; crystal: InN; cover of the other sites: none; other atom's group: H; at two bonded surface atoms (In–OH and N–H))", "what_changes": "the face", "about": "These values are gathered from the members' own records, and the series may have further members that aren't given here. A pair of members is compared in the methods that have both. The methods disagree on it if two put it in opposite orders, each by more than any stated margin, and it's otherwise too close to tell if one is within that margin. Signs are counted likewise. A percentage is null where the mean size is within the margin. Agreement between methods doesn't show that they're right.", "quantities": [{"quantity": "the barrier from the lowest earlier minimum on the surface to the saddle, in eV", "methods_and_checks": ["Plane-wave PAW DFT on slabs in the DFT code, with no zero-point terms. A learned potential proposed the structures, r²SCAN+rVV10 converged them, and any other method is a single point on those. This sort of step missed our check against measurements. Against a barrier that we estimated from the measured lifetime of SiH₃ on Si(001) and an assumed prefactor, with zero-point terms added and the lowest of our mechanisms, r²SCAN+rVV10 was 0.34 eV too low (36% of its size). On the same structures the error was 0.34 eV (37%) in HSE06-D3(BJ), 0.53 eV (56%) in rev-vdW-DF2, 0.40 eV (43%) in RPBE. RPBE has no dispersion term, so can put a state that dispersion binds, as it does a large adsorbed molecule, far too high. The methods' agreement is therefore also counted without it."], "members": [{"member": "(10-10)", "note": "Its own record lists a doubt.", "r²SCAN+rVV10": 1.05, "HSE06-D3(BJ)": 1.08, "rev-vdW-DF2": 0.94, "RPBE": 1.0}, {"member": "(11-20)", "r²SCAN+rVV10": 0.75, "HSE06-D3(BJ)": 0.89, "rev-vdW-DF2": 0.71, "RPBE": 0.84, "ωB97M-V": 0.98}], "agreement": {"margin": 0.03, "all methods but RPBE": {"on_each_member's_sign": {"agree": 2, "disagree": 0}, "on_each_pair's_order": {"agree": 1, "disagree": 0}}, "all methods": {"on_each_member's_sign": {"agree": 2, "disagree": 0}, "on_each_pair's_order": {"agree": 1, "disagree": 0}}, "HSE06-D3(BJ) against r²SCAN+rVV10": {"on_each_member's_sign": {"agree": 2, "disagree": 0}, "on_each_pair's_order": {"agree": 1, "disagree": 0}, "mean_difference": 0.085, "mean_absolute_difference_as_percent_of_the_mean_size": 9.4, "mean_absolute_difference_in_changes_between_members_as_percent_of_their_mean_size": 36.7}, "rev-vdW-DF2 against r²SCAN+rVV10": {"on_each_member's_sign": {"agree": 2, "disagree": 0}, "on_each_pair's_order": {"agree": 1, "disagree": 0}, "mean_difference": -0.075, "mean_absolute_difference_as_percent_of_the_mean_size": 8.3, "mean_absolute_difference_in_changes_between_members_as_percent_of_their_mean_size": 23.3}, "RPBE against r²SCAN+rVV10": {"on_each_member's_sign": {"agree": 2, "disagree": 0}, "on_each_pair's_order": {"agree": 1, "disagree": 0}, "mean_difference": 0.02, "mean_absolute_difference_as_percent_of_the_mean_size": 7.8, "mean_absolute_difference_in_changes_between_members_as_percent_of_their_mean_size": 46.7}}}, {"quantity": "the largest rise on the whole way from the reactants to the products, any desorption included, in eV", "methods_and_checks": ["Plane-wave PAW DFT on slabs in the DFT code, with no zero-point terms. A learned potential proposed the structures, r²SCAN+rVV10 converged them, and any other method is a single point on those. This sort of step missed our check against measurements. Against a barrier that we estimated from the measured lifetime of SiH₃ on Si(001) and an assumed prefactor, with zero-point terms added and the lowest of our mechanisms, r²SCAN+rVV10 was 0.34 eV too low (36% of its size). On the same structures the error was 0.34 eV (37%) in HSE06-D3(BJ), 0.53 eV (56%) in rev-vdW-DF2, 0.40 eV (43%) in RPBE. RPBE has no dispersion term, so can put a state that dispersion binds, as it does a large adsorbed molecule, far too high. The methods' agreement is therefore also counted without it."], "members": [{"member": "(10-10)", "note": "Its own record lists a doubt.", "r²SCAN+rVV10": 1.05, "HSE06-D3(BJ)": 1.08, "rev-vdW-DF2": 0.94, "RPBE": 1.0}, {"member": "(11-20)", "r²SCAN+rVV10": 0.75, "HSE06-D3(BJ)": 0.89, "rev-vdW-DF2": 0.71, "RPBE": 0.84, "ωB97M-V": 0.98}], "agreement": {"margin": 0.03, "all methods but RPBE": {"on_each_member's_sign": {"agree": 2, "disagree": 0}, "on_each_pair's_order": {"agree": 1, "disagree": 0}}, "all methods": {"on_each_member's_sign": {"agree": 2, "disagree": 0}, "on_each_pair's_order": {"agree": 1, "disagree": 0}}, "HSE06-D3(BJ) against r²SCAN+rVV10": {"on_each_member's_sign": {"agree": 2, "disagree": 0}, "on_each_pair's_order": {"agree": 1, "disagree": 0}, "mean_difference": 0.085, "mean_absolute_difference_as_percent_of_the_mean_size": 9.4, "mean_absolute_difference_in_changes_between_members_as_percent_of_their_mean_size": 36.7}, "rev-vdW-DF2 against r²SCAN+rVV10": {"on_each_member's_sign": {"agree": 2, "disagree": 0}, "on_each_pair's_order": {"agree": 1, "disagree": 0}, "mean_difference": -0.075, "mean_absolute_difference_as_percent_of_the_mean_size": 8.3, "mean_absolute_difference_in_changes_between_members_as_percent_of_their_mean_size": 23.3}, "RPBE against r²SCAN+rVV10": {"on_each_member's_sign": {"agree": 2, "disagree": 0}, "on_each_pair's_order": {"agree": 1, "disagree": 0}, "mean_difference": 0.02, "mean_absolute_difference_as_percent_of_the_mean_size": 7.8, "mean_absolute_difference_in_changes_between_members_as_percent_of_their_mean_size": 46.7}}}, {"quantity": "the reaction energy, in eV", "methods_and_checks": ["Plane-wave PAW DFT on slabs in the DFT code, with no zero-point terms. A learned potential proposed the structures, r²SCAN+rVV10 converged them, and any other method is a single point on those. This sort of step missed our check against measurements. Against a barrier that we estimated from the measured lifetime of SiH₃ on Si(001) and an assumed prefactor, with zero-point terms added and the lowest of our mechanisms, r²SCAN+rVV10 was 0.34 eV too low (36% of its size). On the same structures the error was 0.34 eV (37%) in HSE06-D3(BJ), 0.53 eV (56%) in rev-vdW-DF2, 0.40 eV (43%) in RPBE. RPBE has no dispersion term, so can put a state that dispersion binds, as it does a large adsorbed molecule, far too high. The methods' agreement is therefore also counted without it."], "members": [{"member": "(10-10)", "note": "Its own record lists a doubt.", "r²SCAN+rVV10": -0.08, "HSE06-D3(BJ)": -0.05, "rev-vdW-DF2": -0.12, "RPBE": -0.13}, {"member": "(11-20)", "r²SCAN+rVV10": 0.5, "HSE06-D3(BJ)": 0.64, "rev-vdW-DF2": 0.48, "RPBE": 0.6, "ωB97M-V": 0.65}], "agreement": {"margin": 0.03, "all methods but RPBE": {"on_each_member's_sign": {"agree": 2, "disagree": 0}, "on_each_pair's_order": {"agree": 1, "disagree": 0}}, "all methods": {"on_each_member's_sign": {"agree": 2, "disagree": 0}, "on_each_pair's_order": {"agree": 1, "disagree": 0}}, "HSE06-D3(BJ) against r²SCAN+rVV10": {"on_each_member's_sign": {"agree": 2, "disagree": 0}, "on_each_pair's_order": {"agree": 1, "disagree": 0}, "mean_difference": 0.085, "mean_absolute_difference_as_percent_of_the_mean_size": 29.3, "mean_absolute_difference_in_changes_between_members_as_percent_of_their_mean_size": 19.0}, "rev-vdW-DF2 against r²SCAN+rVV10": {"on_each_member's_sign": {"agree": 2, "disagree": 0}, "on_each_pair's_order": {"agree": 1, "disagree": 0}, "mean_difference": -0.03, "mean_absolute_difference_as_percent_of_the_mean_size": 10.3, "mean_absolute_difference_in_changes_between_members_as_percent_of_their_mean_size": 3.4}, "RPBE against r²SCAN+rVV10": {"on_each_member's_sign": {"agree": 2, "disagree": 0}, "on_each_pair's_order": {"agree": 1, "disagree": 0}, "mean_difference": 0.025, "mean_absolute_difference_as_percent_of_the_mean_size": 25.9, "mean_absolute_difference_in_changes_between_members_as_percent_of_their_mean_size": 25.9}}}]}